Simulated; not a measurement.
{"formula": "HfCu4ZnAl2", "space_group": "R-3m", "property": "orbital make-up of the electronic states", "method": {"name": "r²SCAN, with Löwdin's projections of the states", "program": "our DFT code", "known_error": "In our tests on 61 crystals, our DFT code and VASP agreed within 0.05 eV on a centre and 1 point on a share nine times in ten, but another choice of orbitals often changes a share by 10 to 60% of itself, and typically moves a centre by 0.1 eV, or by 0.3 for an early metal's d and 0.7 for a metal's p."}, "notes": ["Our DFT code projects the states on free atoms' orbitals, made orthogonal by Löwdin's method, and our own script averages over energy, so counts and shares are approximate.", "A shell's centre is the mean energy of the middle 80% of its filled states, over all its element's atoms, and its marks are the means around their 10% and 90% points. Its count includes its share of the bonds, so a formally empty shell has one too.", "In our tests against measurement (in arXiv:1505.05245 and arXiv:2007.11150), r²SCAN put the d states of Zn and Cd 1.6 to 3.2 eV too high.", "Energies are from the Fermi level, and states are counted down to −12 eV, or −17 for Hf 5d, Zn 3d and Al 3p. A shell may have gaps between its marks, so its centre is a mean and needn't be a level. Weight in a distant band can pull a mark far out, and the centre too.", "Densities of states are of both spins, and are converged to about 5%, except beside narrow peaks and in dips. Those at the Fermi level are averaged over about 0.1 eV, so beside a steep edge they take in its tail.", "The rest of the states lies in shells that aren't named, such as most elements' outer s, or in no orbital, as between the atoms. Most metals' empty p shells aren't projected on, so their neighbours' counts and shares take in part of that weight.", "These states are calculated without spin–orbit coupling, which would split Hf 5d."], "values": {"filled_shells": {"Hf 5d": {"electrons_per_atom": 3.4, "centre_eV": -2.36, "lower_mark_eV": -5.7, "upper_mark_eV": -0.3}, "Cu 3d": {"electrons_per_atom": 9.7, "centre_eV": -3.65, "lower_mark_eV": -4.7, "upper_mark_eV": -2.7}, "Zn 3d": {"electrons_per_atom": 10.0, "centre_eV": -7.8, "lower_mark_eV": -8.0, "upper_mark_eV": -7.0}, "Al 3p": {"electrons_per_atom": 2.9, "centre_eV": -3.51, "lower_mark_eV": -7.3, "upper_mark_eV": -0.6}}, "states_at_the_fermi_level_per_eV_per_atom": 0.38, "mean_states_per_eV_per_atom_in_ranges_from_the_fermi_level": {"−1.5 to 0 eV": 0.43, "−0.3 to 0 eV": 0.39, "0 to 0.3 eV": 0.34, "0 to 1.5 eV": 0.25}, "shares_at_the_fermi_level_percent": {"Hf 5d": 36, "Al 3p": 28, "Cu 3d": 16, "the rest": 20}, "states_at_the_fermi_level_per_eV_per_atom_of_its_element": {"Hf 5d": 1.07, "Cu 3d": 0.12, "Zn 3d": 0.011, "Al 3p": 0.42}}, "structure": {"cell": {"a": 4.147, "c": 22.357}, "sites": [["Hf", "3a", 0, 0, 0], ["Cu", "6c", 0, 0, 0.1275], ["Cu", "6c", 0, 0, 0.3907], ["Zn", "3b", 0, 0, 0.5], ["Al", "6c", 0, 0, 0.2495]], "relaxed_in": "r²SCAN", "starting_structure": "a calculated one from the Alexandria database"}, "ground_state": {"method": "r²SCAN", "program": "our DFT code", "energy_above_hull_meV_per_atom": 76, "magnetic_order": "none"}, "notes_on_the_results": {"notes": ["Within 1.5 eV of the Fermi level the density of states, per eV and atom and averaged over about 0.1 eV, is highest (0.46) at −0.35 eV. Within 1.5 eV of the Fermi level it is lowest (0.17) at +0.55 eV."]}, "run_times": {"this_property": ["Our DFT code, r²SCAN single point with density of states (8 atoms, 10×10×10 k-mesh, 19×19×19 k-mesh for the density of states): 32 s on 16 vCPUs (AMD EPYC)."]}}